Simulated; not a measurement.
{"formula": "La3Al2Sn4", "space_group": "C2/m", "property": "electric field gradients and quadrupole couplings", "method": {"name": "r²SCAN", "program": "dft", "known_error": "In our tests on 74 crystals, 83 quadrupole couplings of various elements lay typically 10% from the measured ones, and within 25% four times in five, though small ones can be far off."}, "notes": ["The gradients are for atoms at rest. Vzz is the tensor's principal value of largest size. A coupling is the size of eQVzz/h, for the isotope's tabulated quadrupole moment Q (Stone, IAEA, INDC(NDS)-0833, 2021). A site's number counts its element's sites in the structure's order.", "Spin–orbit coupling is left out, which can move the gradients at and beside Sn. In our tests it moved some heavy elements' by next to nothing, and Bi's in Bi₂Se₃ by over half."], "caution": "Some of these results are doubtful; see the notes after them.", "values": {"sites": {"La1": {"Vzz_1e21_V_per_m2": 2.5, "asymmetry": 0.43, "isotope": "139La", "quadrupole_coupling_size_MHz": 12.5, "highest_NQR_line_MHz": 2.62}, "La2": {"Vzz_1e21_V_per_m2": 3.81, "asymmetry": 0.09, "isotope": "139La", "quadrupole_coupling_size_MHz": 19.0, "highest_NQR_line_MHz": 4.06}, "Al": {"Vzz_1e21_V_per_m2": -0.31, "asymmetry": 0.77, "Vzz_axis": "at 67° to its shortest bond (to Sn)", "isotope": "27Al", "quadrupole_coupling_size_MHz": 1.09, "highest_NQR_line_MHz": 0.299}, "Sn1": {"Vzz_1e21_V_per_m2": 8.52, "asymmetry": 0.48}, "Sn2": {"Vzz_1e21_V_per_m2": -10.0, "asymmetry": 0.51}}}, "structure": {"cell": {"a": 12.235, "b": 4.598, "c": 9.241, "beta": 100.7}, "sites": [["La", "2a", 0, 0, 0], ["La", "4i", 0.331, 0, 0.334], ["Al", "4i", 0.3571, 0, 0.6874], ["Sn", "4i", 0.0375, 0, 0.3597], ["Sn", "4i", 0.3076, 0, 0.9597]], "relaxed_in": "r²SCAN", "starting_structure": "a calculated one from the Alexandria database"}, "ground_state": {"method": "r²SCAN", "program": "dft", "energy_above_hull_meV_per_atom": 66, "magnetic_order": "none"}, "notes_on_the_results": {"notes": ["By Löwdin's projections, Al's p orbital along the axis of Vzz holds 0.81 electrons, and the two across it 0.70 each on average. These counts move charge from anions to cations, so they compare only between sites with like neighbours, and to about 0.03 electron. In our tests an imbalance of under 0.2 electron followed the gradient poorly.", "At La1, La2, Sn1 and Sn2, a coarser mesh of k-points may change the gradient by up to a quarter, or by 0.04 × 10²¹ V/m² where it is small."]}, "run_times": {"this_property": ["r²SCAN single point with electric field gradients, 2 runs (9 atoms): 32 s (768 k-points) and 43 s (1,620 k-points) on 16 vCPUs (Intel Xeon).", "r²SCAN single point (9 atoms, 384 k-points): 16 s on 16 vCPUs (AMD EPYC).", "Together these used 24 vCPU-minutes."]}}